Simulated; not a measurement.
{"formula": "TiTa5Fe6", "space_group": "Immm", "property": "orbital make-up of the electronic states", "method": {"name": "r²SCAN, with Löwdin's projections of the states", "program": "our DFT code", "known_error": "In our tests on 61 crystals, our DFT code and VASP agreed within 0.05 eV on a centre and 1 point on a share nine times in ten, but another choice of orbitals often changes a share by 10 to 60% of itself, and typically moves a centre by 0.1 eV, or by 0.3 for an early metal's d and 0.7 for a metal's p."}, "notes": ["Our DFT code projects the states on free atoms' orbitals, made orthogonal by Löwdin's method, and our own script averages over energy, so counts and shares are approximate.", "A shell's centre is the mean energy of the middle 80% of its filled states, over all its element's atoms, and its marks are the means around their 10% and 90% points. Its count includes its share of the bonds, so a formally empty shell has one too.", "Energies are from the Fermi level, and states are counted down to −12 eV, or −17 for Ti 3d and Ta 5d. A shell may have gaps between its marks, so its centre is a mean and needn't be a level. Weight in a distant band can pull a mark far out, and the centre too.", "Densities of states are of both spins, and are converged to about 5%, except beside narrow peaks and in dips. Those at the Fermi level are averaged over about 0.1 eV, so beside a steep edge they take in its tail.", "The rest of the states lies in shells that aren't named, such as most elements' outer s, or in no orbital, as between the atoms. Most metals' empty p shells aren't projected on, so their neighbours' counts and shares take in part of that weight.", "These states are calculated without spin–orbit coupling, which would split Ta 5d.", "The remaining notes are on the crystal's structure and ground state.", "r²SCAN puts the magnetic metals Cr, Fe and Co too low in energy beside many of their compounds, so one that has been made can seem unstable, most of all where that element is among its competing phases.", "r²SCAN can give a metal moments that are too large, or that the real one lacks, and can choose the wrong order."], "values": {"filled_shells": {"Ti 3d": {"electrons_per_atom": 2.9, "centre_eV": -2.14, "lower_mark_eV": -4.2, "upper_mark_eV": -0.7}, "Ta 5d": {"electrons_per_atom": 4.0, "centre_eV": -2.82, "lower_mark_eV": -4.7, "upper_mark_eV": -0.9}, "Fe 3d": {"electrons_per_atom": 6.9, "centre_eV": -2.14, "lower_mark_eV": -3.9, "upper_mark_eV": -0.7}}, "states_at_the_fermi_level_per_eV_per_atom": 0.61, "mean_states_per_eV_per_atom_in_ranges_from_the_fermi_level": {"−1.5 to 0 eV": 1.03, "−0.3 to 0 eV": 0.67, "0 to 0.3 eV": 0.61, "0 to 1.5 eV": 0.77}, "shares_at_the_fermi_level_percent": {"Ta 5d": 39, "Fe 3d": 37, "Ti 3d": 6, "the rest": 18}, "states_at_the_fermi_level_per_eV_per_atom_of_its_element": {"Ti 3d": 0.45, "Ta 5d": 0.58, "Fe 3d": 0.45}}, "structure": {"cell": {"a": 4.311, "b": 6.097, "c": 12.937}, "sites": [["Ti", "2a", 0, 0, 0], ["Ta", "2d", 0.5, 0, 0.5], ["Ta", "4i", 0, 0, 0.3335], ["Ta", "4j", 0.5, 0, 0.1656], ["Fe", "4h", 0, 0.2512, 0.5], ["Fe", "8l", 0, 0.2493, 0.1662]], "relaxed_in": "r²SCAN", "starting_structure": "a calculated one from the Alexandria database"}, "ground_state": {"method": "r²SCAN", "program": "our DFT code", "energy_above_hull_meV_per_atom": 42, "magnetic_order": "ferrimagnetic"}, "notes_on_the_results": {"notes": ["Within 1.5 eV of the Fermi level the density of states, per eV and atom and averaged over about 0.1 eV, is highest (1.57) at the lower end of that range. Within 1.5 eV of the Fermi level it is lowest (0.60) at −0.10 eV."]}, "run_times": {"this_property": ["Our DFT code, r²SCAN single point with density of states (12 atoms, 9×9×9 k-mesh, 16×16×16 k-mesh for the density of states, spin-polarised): 2.8 min on 16 vCPUs (AMD EPYC)."]}}